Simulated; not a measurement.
{"formula": "LiS2", "space_group": "P2_1/c", "property": "spin–orbit splittings at the band edges", "method": {"name": "r²SCAN with spin–orbit coupling", "program": "dft", "known_error": "In our tests on 11 semiconductors with no atom heavier than tellurium, r²SCAN's split-off energies were typically 5% under the measured ones (in Carrier and Wei, arXiv:cond-mat/0403409), while its gaps are usually too narrow, and its spin splittings have had only one test against measurement (Sakano et al., arXiv:1205.3005)."}, "notes": ["The bands, and so the gap, were made self-consistent with spin–orbit coupling, with no atom moved.", "The crystal has an inversion, which with time reversal keeps every level twofold, so no band's spins are split.", "Coordinates of k are in the reciprocal axes of the conventional cell.", "The remaining notes are on the crystal's structure and ground state.", "The gap in r²SCAN is typically 20 to 30% too narrow, by our tests."], "caution": "The crystal's structure or ground state is in some doubt; see the notes after the results.", "values": {"r²SCAN_gap_without_the_coupling_eV": 2.03, "r²SCAN_gap_with_the_coupling_eV": 2.03, "valence_top_at": "near k = (0.42, 0, −0.08)", "conduction_bottom_at": "zone-boundary point k = (0.5, 0, 0)", "valence_spin_splitting_meV": 0, "valence_spin_splitting_coefficient_α_eV_Å": 0, "conduction_spin_splitting_meV": 0, "conduction_spin_splitting_coefficient_α_eV_Å": 0}, "structure": {"cell": {"a": 5.215, "b": 10.963, "c": 7.871, "beta": 94.73}, "sites": [["Li", "4e", 0.2328, 0.2217, 0.129], ["Li", "4e", 0.2631, 0.5822, 0.1462], ["S", "4e", 0.1871, 0.5969, 0.7137], ["S", "4e", 0.2034, 0.1041, 0.8471], ["S", "4e", 0.245, 0.0607, 0.3525], ["S", "4e", 0.2675, 0.7383, 0.8846]], "relaxed_in": "r²SCAN", "starting_structure": "a calculated one from the Open Quantum Materials Database"}, "ground_state": {"method": "r²SCAN", "program": "dft", "energy_above_hull_meV_per_atom": 39, "magnetic_order": "none"}, "notes_on_the_results": {"notes": ["Without the coupling, neither edge is a threefold level that lies clear of the other bands, so no split-off energy is given.", "The remaining notes are on the crystal's structure and ground state.", "Learned potentials relaxed some other structures of this formula and put them higher, and DFT didn't calculate them, so one may still be lower."]}, "run_times": {"this_property": ["r²SCAN+SOC single point with band energies (24 atoms, 24 k-points, with a search for the band edges over many further k-points): 36 s on 16 vCPUs (Intel Xeon)."]}}